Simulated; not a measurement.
{"formula": "CaAcZnGa", "space_group": "F-43m", "property": "orbital make-up of the electronic states", "method": {"name": "r²SCAN, with Löwdin's projections of the states", "program": "our DFT code", "known_error": "In our tests on 61 crystals, our DFT code and VASP agreed within 0.05 eV on a centre and 1 point on a share nine times in ten, but another choice of orbitals often changes a share by 10 to 60% of itself, and typically moves a centre by 0.1 eV, or by 0.3 for an early metal's d and 0.7 for a metal's p."}, "notes": ["Our DFT code projects the states on free atoms' orbitals, made orthogonal by Löwdin's method, and our own script averages over energy, so counts and shares are approximate.", "A shell's centre is the mean energy of the middle 80% of its filled states, over all its element's atoms, and its marks are the means around their 10% and 90% points. Its count includes its share of the bonds, so a formally empty shell has one too.", "In our tests against measurement (in arXiv:1505.05245 and arXiv:2007.11150), r²SCAN put the d states of Zn and Cd 1.6 to 3.2 eV too high.", "Energies are from the Fermi level, and states are counted down to −12 eV, or −17 for Ac 6d, Zn 3d, Ga 4s and Ga 4p. A shell may have gaps between its marks, so its centre is a mean and needn't be a level. Weight in a distant band can pull a mark far out, and the centre too.", "Densities of states are of both spins, and are converged to about 5%, except beside narrow peaks and in dips. Those at the Fermi level are averaged over about 0.1 eV, so beside a steep edge they take in its tail.", "The rest of the states lies in shells that aren't named, such as most elements' outer s, or in no orbital, as between the atoms. Most metals' empty p shells aren't projected on, so their neighbours' counts and shares take in part of that weight.", "The empty d shell of Ca is projected on for the shares, and not for the counts.", "The d shells of Ca and Ac are wide enough to take in part of the neighbours' states, so their weight in the filled states and at the Fermi level can be too high.", "The f shell of Ac is empty in the free atom, so its count is mixed in from other states, and its weight in the filled states and at the Fermi level depends much on the projection.", "The values leave out spin–orbit coupling."], "values": {"filled_shells": {"Ac 6d": {"electrons_per_atom": 2.8, "centre_eV": -2.14, "lower_mark_eV": -5.4, "upper_mark_eV": -0.5}, "Ac 5f": {"electrons_per_atom": 0.4, "centre_eV": -1.72, "lower_mark_eV": -5.3, "upper_mark_eV": -0.3}, "Zn 3d": {"electrons_per_atom": 10.0, "centre_eV": -7.42, "lower_mark_eV": -7.5, "upper_mark_eV": -7.4}, "Ga 4s": {"electrons_per_atom": 1.3, "centre_eV": -5.87, "lower_mark_eV": -6.8, "upper_mark_eV": -3.9}, "Ga 4p": {"electrons_per_atom": 2.6, "centre_eV": -1.46, "lower_mark_eV": -5.5, "upper_mark_eV": -0.4}}, "states_at_the_fermi_level_per_eV_per_atom": 0.36, "mean_states_per_eV_per_atom_in_ranges_from_the_fermi_level": {"−1.5 to 0 eV": 0.63, "−0.3 to 0 eV": 0.33, "0 to 0.3 eV": 0.46, "0 to 1.5 eV": 0.57}, "shares_at_the_fermi_level_percent": {"Ac 6d": 39, "Ga 4p": 18, "Ca 3d": 17, "Ac 5f": 9, "Ga 4s": 2, "the rest": 15}, "states_at_the_fermi_level_per_eV_per_atom_of_its_element": {"Ca 3d": 0.25, "Ac 6d": 0.56, "Ac 5f": 0.12, "Zn 3d": 0.004, "Ga 4s": 0.028, "Ga 4p": 0.26}}, "structure": {"cell": {"a": 7.616}, "sites": [["Ca", "4a", 0, 0, 0], ["Ac", "4b", 0.5, 0.5, 0.5], ["Zn", "4c", 0.25, 0.25, 0.25], ["Ga", "4d", 0.75, 0.75, 0.75]], "relaxed_in": "r²SCAN", "starting_structure": "a calculated one from the Open Quantum Materials Database"}, "ground_state": {"method": "r²SCAN", "program": "our DFT code", "energy_above_hull_meV_per_atom": 14, "magnetic_order": "none"}, "notes_on_the_results": {"notes": ["Within 1.5 eV of the Fermi level the density of states, per eV and atom and averaged over about 0.1 eV, is highest (0.98) at the upper end of that range. Within 1.5 eV of the Fermi level it is lowest (0.31) at −0.05 eV."]}, "run_times": {"this_property": ["Our DFT code, r²SCAN single point with density of states, 2 runs (4 atoms, 8×8×8 k-mesh, 15×15×15 k-mesh for the density of states): 13 to 14 s each on 4 vCPUs (AMD EPYC).", "Of these, the runs added for the analysis of the shells (methods run: r²SCAN) used 56 vCPU-seconds.", "Of these, the runs added for the analysis of the Fermi level (methods run: r²SCAN) used 52 vCPU-seconds.", "A calculation may also rest on runs that weren't added for it."]}}